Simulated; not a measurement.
{"formula": "Ba2ZnZrSe5", "space_group": "Cmc2_1", "property": "electric field gradients and quadrupole couplings", "method": {"name": "r²SCAN+rVV10", "program": "dft", "known_error": "In our tests on 74 crystals, 83 quadrupole couplings of various elements lay typically 10% from the measured ones, and within 25% four times in five, though small ones can be far off."}, "notes": ["The gradients are for atoms at rest. Vzz is the tensor's principal value of largest size. A coupling is the size of eQVzz/h, for the isotope's tabulated quadrupole moment Q (Stone, IAEA, INDC(NDS)-0833, 2021). A site's number counts its element's sites in the structure's order."], "caution": "Some of these results are doubtful; see the notes after them.", "structure": {"cell": {"a": 4.127, "b": 18.56, "c": 13.041}, "sites": [["Ba", "4a", 0, 0.1136, 0], ["Ba", "4a", 0, 0.1264, 0.3765], ["Zn", "4a", 0, 0.4417, 0.2457], ["Zr", "4a", 0, 0.2073, 0.6737], ["Se", "4a", 0, 0.0594, 0.6427], ["Se", "4a", 0, 0.2891, 0.0371], ["Se", "4a", 0, 0.3056, 0.3153], ["Se", "4a", 0, 0.3476, 0.6851], ["Se", "4a", 0, 0.4995, 0.408]], "relaxed_in": "r²SCAN+rVV10", "starting_structure": "a calculated one from the Alexandria database"}, "values": {"sites": {"Ba1": {"Vzz_1e21_V_per_m2": -9.07, "asymmetry": 0.68, "isotope": "137Ba", "quadrupole_coupling_size_MHz": 51.8, "highest_NQR_line_MHz": 27.8}, "Ba2": {"Vzz_1e21_V_per_m2": 3.79, "asymmetry": 0.46, "isotope": "137Ba", "quadrupole_coupling_size_MHz": 21.7, "highest_NQR_line_MHz": 11.2}, "Zn": {"Vzz_1e21_V_per_m2": 6.96, "asymmetry": 0.38, "Vzz_axis": "at 83° to its shortest bond (to Se)", "isotope": "67Zn", "quadrupole_coupling_size_MHz": 20.5, "highest_NQR_line_MHz": 6.0}, "Zr": {"Vzz_1e21_V_per_m2": -6.35, "asymmetry": 0.35, "isotope": "91Zr", "quadrupole_coupling_size_MHz": 27.0, "highest_NQR_line_MHz": 7.93}, "Se1": {"Vzz_1e21_V_per_m2": 10.4, "asymmetry": 0.35}, "Se2": {"Vzz_1e21_V_per_m2": -9.56, "asymmetry": 0.58}, "Se3": {"Vzz_1e21_V_per_m2": -4.96, "asymmetry": 0.62}, "Se4": {"Vzz_1e21_V_per_m2": 2.56, "asymmetry": 0.91}, "Se5": {"Vzz_1e21_V_per_m2": 17.0, "asymmetry": 0.32}}}, "ground_state": {"method": "r²SCAN+rVV10", "program": "dft", "energy_above_hull_meV_per_atom": 24, "magnetic_order": "none"}, "notes_on_the_results": {"notes": ["Where the asymmetry is near 1, Vzz's sign and axis say little.", "The remaining notes are on the crystal's structure and ground state.", "At its size, the gap in r²SCAN+rVV10 is typically 20 to 40% too narrow, by our tests, and can be under half the real one."]}, "run_times": {"this_property": ["r²SCAN+rVV10 single point with electric field gradients (18 atoms, 80 k-points): 26 s on 16 vCPUs (AMD EPYC)."]}}